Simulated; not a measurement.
{"formula": "ScI3", "space_group": "R-3", "property": "orbital make-up of the electronic states", "method": {"name": "r²SCAN+rVV10, with Löwdin's projections of the states", "program": "our DFT code", "known_error": "In our tests on 61 crystals, our DFT code and VASP agreed within 0.05 eV on a centre and 1 point on a share nine times in ten, but another choice of orbitals often changes a share by 10 to 60% of itself, and typically moves a centre by 0.1 eV, or by 0.3 for an early metal's d and 0.7 for a metal's p."}, "notes": ["Our DFT code projects the states on free atoms' orbitals, made orthogonal by Löwdin's method, and our own script averages over energy, so counts and shares are approximate.", "A shell's centre is the mean energy of the middle 80% of its filled states, over all its element's atoms, and its marks are the means around their 10% and 90% points. Its count includes its share of the bonds, so a formally empty shell has one too.", "Energies are from the valence-band top, and states are counted down to −17 eV. A shell may have gaps between its marks, so its centre is a mean and needn't be a level. Weight in a distant band can pull a mark far out, and the centre too.", "The shares of the highest filled and the lowest empty state are means over any states that are degenerate with them. Those within 0.3 eV can differ, since a flatter band nearby can outweigh that state.", "The rest of the states lies in shells that aren't named, such as most elements' outer s, or in no orbital, as between the atoms. Most metals' empty p shells aren't projected on, so their neighbours' counts and shares take in part of that weight.", "The d shell of Sc is wide enough to take in part of the neighbours' states, so its weight in the filled states can be too high.", "These states are calculated without spin–orbit coupling, which would split I 5p.", "The remaining notes are on the crystal's structure and ground state.", "The gap of a halide in r²SCAN+rVV10 is typically 25 to 35% too narrow, by our tests.", "With spin–orbit coupling a gap in r²SCAN+rVV10 is usually too narrow, so it needn't be nearer the real one than the gap without."], "structure": {"cell": {"a": 7.173, "c": 20.402}, "sites": [["Sc", "6c", 0, 0, 0.1664], ["I", "18f", 0.0007, 0.3459, 0.4182]], "relaxed_in": "r²SCAN+rVV10", "starting_structure": "a calculated one from the Materials Cloud three-dimensional crystals database, as copied in the data set Massive Atomic Diversity"}, "values": {"filled_shells": {"Sc 3d": {"electrons_per_atom": 1.6, "centre_eV": null, "lower_mark_eV": null, "upper_mark_eV": -0.8}, "I 5p": {"electrons_per_atom": 5.3, "centre_eV": -1.67, "lower_mark_eV": -3.0, "upper_mark_eV": -0.4}}, "shares_within_0.3_eV_of_the_valence_band_top_percent": {"I 5p": 97, "Sc 3d": 2, "the rest": 1}, "shares_within_0.3_eV_of_the_conduction_band_bottom_percent": {"Sc 3d": 88, "I 5p": 9, "the rest": 3}, "shares_of_the_highest_filled_state_percent": {"I 5p": 99, "the rest": 1}, "shares_of_the_lowest_empty_state_percent": {"Sc 3d": 86, "I 5p": 10, "the rest": 4}}, "ground_state": {"method": "r²SCAN+rVV10", "program": "our DFT code", "energy_above_hull_meV_per_atom": 0, "magnetic_order": "none"}, "notes_on_the_results": {"notes": ["Part of Sc 3d lies far down, among the s bands, which pull its lower mark down to −6.9 eV, and can pull its centre too, which comes out at −1.94 eV, so neither is given as a value."]}, "run_times": {"this_property": ["Our DFT code, r²SCAN+rVV10 single point with density of states (8 atoms, 5×5×5 k-mesh, 10×10×10 k-mesh for the density of states): 22 s on 16 vCPUs (AMD EPYC)."]}}